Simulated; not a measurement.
{"formula": "Y4Ti3GeO14", "space_group": "R-3m", "property": "point defect", "of": {"defect": "interstitial H"}, "method": {"name": "HSE06 supercell at one k-point, with the atoms held where r²SCAN left them after a search in PBEsol, and corrected for its size", "program": "VASP 6.6.1, with our DFT code for the band gap and the permittivities, and pydefect 0.10.1 for the correction", "known_error": "Hydrogen's levels were 0.09 eV from measured ones on average in eight semiconductors, though in wide gaps it came out deep where a shallow state is also seen."}, "notes": ["Charges from +1 to −1 were calculated, in a supercell of 88 atoms whose images lie 10.1 Å apart. There, at one mean-value k-point, away from Γ, VASP relaxed eleven defect structures with PBEsol, and then, with r²SCAN, the best at each charge that the defect held. A relaxation stops, often at its first step in the second functional, once it is predicted to gain under 4 meV more in the first or 8 meV in the second, and that gain is counted. One that runs out of steps may have up to 50 meV left. The size correction (after Kumagai and Oba) uses a static permittivity of 42 to 103 by axis.", "Only its likeliest places were calculated, so a lower one may have been missed. Only the nearest neighbours are listed, so longer bonds may be left out.", "In such a compound of Ti, HSE06's gap may be too wide as well as too narrow, and the levels' depths err with it.", "The remaining notes are on the crystal's structure and ground state.", "In a wide-gap oxide of Ti, V, Nb, Ta, Mo or W, the gap in r²SCAN is typically 0 to 15% below the measured edge of absorption, by our tests."], "structure": {"cell": {"a": 7.116, "c": 17.373}, "sites": [["Y", "3a", 0, 0, 0], ["Y", "9d", 0.5, 0, 0.5], ["Ti", "9e", 0.5, 0, 0], ["Ge", "3b", 0, 0, 0.5], ["O", "6c", 0, 0, 0.1255], ["O", "18h", 0.132, 0.868, 0.4435], ["O", "18h", 0.1362, 0.8638, 0.6949]], "relaxed_in": "r²SCAN", "starting_structure": "a guess, made by putting other elements into another crystal's structure, and relaxing or resizing it with learned potentials"}, "values": {"host_band_gap_eV": 4.49, "stable_charges": [1, -1], "transition_levels": [{"charges": "+1/-1", "above_valence_band_eV": 3.66, "below_conduction_band_eV": 0.83}]}, "ground_state": {"method": "r²SCAN", "program": "our DFT code", "energy_above_hull_meV_per_atom": 6, "magnetic_order": "none"}, "notes_on_the_results": {"notes": ["VASP then ran HSE06 on four of the defect's structures and on the perfect cell, with the atoms held. Those are the states that were stable in r²SCAN or might become so, and the hybrid hasn't tested any other charge. The valence-band top is the perfect cell's highest level, moved by r²SCAN's step from its k-point to the true top, and the gap of 4.5 eV is HSE06's by our DFT code.", "As the Fermi level rises through the gap, the defect's charge goes from +1 to −1. (+1/−1) lies 3.66 eV above the valence-band top and 0.83 eV below the conduction-band bottom. It takes more than one electron at once (negative U), and there the charge 0 lies 0.11 eV higher.", "Counting from the valence-band top, the study from r²SCAN's energies, in the same gap, has (+1/−1) at 3.51 eV.", "At a charge of +1, it has 1 O at 0.98 Å. At a charge of −1, it has 3 Ti at 1.90 Å and 6 O at 2.12 to 2.28 Å."]}, "run_times": {"this_property": ["Our DFT code, r²SCAN single point (22 atoms, 50 k-points): 5 s on 4 vCPUs (AMD EPYC).", "Our DFT code, HSE06 single point with band energies (22 atoms, 3×3×3 k-mesh, bands at 2 k-points): 47 s on 16 vCPUs (AMD EPYC).", "Our DFT code, r²SCAN single point with band energies (22 atoms, 4×4×4 k-mesh, bands at 4 k-points): 7 s on 4 vCPUs (AMD EPYC).", "Our DFT code, r²SCAN DFPT Γ-point phonons, permittivity and Born charges with their ground state (22 atoms, 50 k-points, further k-points of its own for the field's response): 40 s on 16 vCPUs (AMD EPYC).", "pydefect, finite-size charge corrections, 20 runs: 2 to 4 s each on 4 vCPUs, summing to 50 s.", "Its runs, timed or not, include those on the perfect crystal, and the semilocal search for the defect's structures."]}}